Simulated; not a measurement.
{"formula": "WB", "space_group": "I4_1/amd", "property": "relaxed structure and ground state", "method": {"name": "PBE+D3", "program": "dft", "in_general": "The crystal is relaxed with density functional theory in a plane-wave PAW code, using PBE+D3, with spin. That is PBE, a GGA functional, with the D3(BJ) correction for dispersion forces. DFT starts from a learned potential's guess (PET-MAD or PET-OMat) where that lies near the starting structure, and from the starting structure too where the guess goes far. A few collinear magnetic orders are tried wherever a moment survives, and the relaxation keeps the starting symmetry unless such an order lowers it. All this is at 0 K, for perfectly ordered crystals, without zero-point energy, spin–orbit coupling or a Hubbard U."}, "values": {"volume_Å3_per_atom": 10.25, "density_g_per_cm3": 15.77, "formation_energy_eV_per_atom": -0.427, "band_gap_eV": 0.0, "magnetic_order": "none"}, "structure": {"origin_choice": 2, "cell": {"a": 3.118, "c": 16.858}, "sites": [["W", "8e", 0, 0.25, 0.072], ["B", "8e", 0, 0.25, 0.2189]], "relaxed_in": "PBE+D3", "starting_structure": "a measured one from the Crystallography Open Database", "before_relaxation": {"space_group": "I4_1/amd", "origin_choice": 2, "cell": {"a": 3.115, "c": 16.93}, "sites": [["W", "8e", 0, 0.25, 0.072], ["B", "8e", 0, 0.25, 0.227]]}}, "measured": ["Measured at an unlisted temperature: a = 3.115 Å and c = 16.930 Å (Wyckoff, Crystal Structures, volume 1, 1963; COD 9008954). The relaxed volume is 0.2% smaller. In the measured cell, the relaxed fractional coordinates put every atom within 0.14 Å of its measured place. One B atom's 2 nearest B in the measured crystal lie at a mean of 1.74 Å, and in the relaxed one the same atoms lie at a mean of 1.88 Å. Either the calculation or the measurement may be at fault, since published coordinates are often much less sure than the cell."], "notes_on_the_results": {"notes": ["Relaxed WB: space group I4_1/amd, 8 atoms in the primitive cell, 10.25 Å³ per atom, 15.77 g/cm³", "Neighbours: W has 7 B (4 at 2.31, 2 at 2.34 and 1 at 2.48 Å) and 10 W (4 at 2.84, 2 at 2.89 and 4 at 3.12 Å). B has 2 B at 1.88 Å (112° apart) and 7 W (4 at 2.31, 2 at 2.34 and 1 at 2.48 Å).", "Formation energy: −0.427 eV per atom, from bcc W (space group Im-3m) and α-rhombohedral B (space group R-3m).", "Magnetism: no moments. No lower state came from starting with parallel spins.", "Band gap (PBE+D3): none, so it is a metal. The density of states at the Fermi level, averaged over about 0.1 eV, is 0.29 per eV per atom."]}, "run_times": {"this_calculation": ["PBE+D3 single point, 5 runs (8 atoms): from 6 s (100 k-points, spin-polarised) to 10 s (1,024 k-points) on 4 vCPUs (Intel Xeon), summing to 40 s.", "PBE+D3 relaxation (8 atoms, 576 k-points, 5 steps): 12 s on 4 vCPUs (Intel Xeon).", "PBE+D3 single point with band energies (8 atoms, 675 k-points, bands at 255 k-points): 17 s on 4 vCPUs (Intel Xeon).", "s-dftd3, D3 dispersion energies at several volumes (8 atoms): 2 s on 4 vCPUs (AMD EPYC).", "Together these used 4.7 vCPU-minutes."]}}